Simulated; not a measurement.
{"formula": "NaCr5Se8", "space_group": "C2/m", "property": "dielectric response", "method": {"name": "r²SCAN finite displacements for the vibrations and the Born charges, by forces and Berry phases, and PBEsol+U (U = 2.8 eV on Cr) perturbation theory for the electronic permittivity, at 0 K, in its magnetic order", "program": "dft", "known_error": "In our tests on magnetic insulators, nearly all with a U, PBEsol's electronic permittivity on its own structures was typically 17% above the measured one (17 crystals, whose mean errors ran from 5 to 40%), and in CrN, where it stood in as it does here, both permittivities were about 35% above those of one measured film."}, "notes": ["The remaining notes are on the crystal's structure and ground state.", "r²SCAN can choose the wrong magnetic order, or give one to a crystal that really has none."], "caution": "Some of these results are doubtful; see the notes after them.", "structure": {"cell": {"a": 19.059, "b": 3.664, "c": 8.987, "beta": 106.44}, "sites": [["Na", "2a", 0, 0, 0], ["Cr", "2d", 0, 0.5, 0.5], ["Cr", "4i", 0.1561, 0, 0.4664], ["Cr", "4i", 0.2044, 0, 0.8338], ["Se", "4i", 0.0774, 0, 0.6475], ["Se", "4i", 0.2629, 0, 0.3469], ["Se", "4i", 0.3303, 0, 0.0119], ["Se", "4i", 0.4211, 0, 0.6892]], "relaxed_in": "r²SCAN", "starting_structure": "a calculated one from the Materials Project"}, "values": {"static_permittivity": null, "electronic_permittivity": null, "ionic_permittivity": null, "refractive_index": null, "principal_refractive_indices": null, "birefringence": null, "reflectance_below_the_gap": null, "electronic_polarisability_Å3_per_formula_unit": null, "static_permittivity_tensor": null, "electronic_permittivity_tensor": null, "born_charges_e": null, "infrared_active_frequencies_cm-1": null, "permittivity_that_each_adds": null, "other_optical_frequencies_cm-1": null, "highest_polar_longitudinal_frequency_cm-1": null}, "ground_state": {"method": "r²SCAN", "program": "dft", "energy_above_hull_meV_per_atom": 15, "magnetic_order": "ferromagnetic"}, "notes_on_the_results": {"notes": ["Perturbation theory here doesn't take r²SCAN with spin, so the electronic permittivity is PBEsol+U's, on the same structure. HSE06 gave no electronic permittivity. The response to a field didn't converge with the k-points of our usual mesh, and no finer one was run. So PBEsol stood in for HSE06, with a U of 2.8 eV on Cr. In our tests PBEsol+U's value was 8 to 34% above HSE06's in seven magnets, and 81% in one with a narrow gap, so it doesn't compare well with another crystal's in HSE06.", "The numbers that follow are only as calculated, and are too unsure to count as results. In PBEsol+U the gap is only 0.06 eV, under our limit of 0.1 eV, below which the response to a field may not be converged.", "Electronic permittivity ε∞, with the ions held: 24.25 along b, and from 17.01 to 18.53 in the plane of a and c, with a mean of 19.93. Well below the gap and above the vibrations, the mean gives a refractive index of 4.464, and the birefringence is 0.800.", "Born charges in e, as means over directions, with their range over an element's sites: Na +1.73, Cr +2.11 to +2.36, Se −2.26 to −1.29.", "The static permittivity is too unsure to count as a result. A vibration at Γ is imaginary, at 58i cm⁻¹, so in r²SCAN the crystal would distort, unless zero-point motion or heat holds it. The ions' response holds only at a minimum. Moving the atoms along the vibration at 58i cm⁻¹ would lower the space group to Cm. From the electrons and the real vibrations alone, the static permittivity would be 52.7 along b, and from 19.3 to 37.4 in the plane of a and c, with a mean of 36.5. That leaves out a polar vibration that came out imaginary or at zero, so a real crystal's value may be far higher for a field along that vibration's dipole.", "Optical vibrations at Γ, without the longitudinal shift, run from 58i to 306 cm⁻¹, and number 39. The lowest optical vibration's kinetic energy is 95% Na, and the highest one's 78% Cr and 22% Se. With the field that a long polar wave brings, the highest frequency in any direction is 307 cm⁻¹.", "A comparison in PBEsol, with a U of 2.8 eV on Cr, on the crystal relaxed again, gave no result. In PBEsol+U the crystal has no gap, so it screens a steady field completely. That relaxation, and any run in PBEsol with phonons or Berry phases, count in this record's times, but not in its values.", "The remaining notes are on the crystal's structure and ground state.", "Without a U, the gap in r²SCAN of a compound with moments on an open d shell can be several times too narrow."]}, "run_times": {"this_property": ["r²SCAN finite-difference Γ-point phonons with their ground state (14 atoms, 150 k-points, spin-polarised): 10 min on 16 vCPUs (AMD EPYC).", "r²SCAN single point with Berry-phase polarisation, 29 runs (14 atoms, 500 k-points, spin-polarised): 53 s to 7.1 min each on 16 vCPUs, summing to 89 min.", "HSE06 single point (14 atoms, 24 k-points, spin-polarised): 44 s on 16 vCPUs (AMD EPYC).", "HSE06 DFPT permittivity and Born charges with their ground state (14 atoms, 24 k-points, spin-polarised): 74 min on 32 vCPUs (AMD EPYC).", "PBEsol+U single point, 18 runs (14 atoms, spin-polarised): from 9 s (25 k-points, light settings) to 53 s (40 k-points) on 4 vCPUs (AMD EPYC), summing to 7.8 min.", "PBEsol+U single point, 3 runs (14 atoms, spin-polarised): from 16 s (150 k-points) to 31 s (405 k-points) on 16 vCPUs (AMD EPYC), summing to 63 s.", "PBEsol+U search for the lowest filling of the orbitals, 3 runs (14 atoms, 10 k-points, spin-polarised, light settings): 10 to 20 s each on 4 vCPUs (AMD EPYC), summing to 40 s.", "PBEsol+U single point with band energies, 7 runs (14 atoms, spin-polarised): from 20 s (150 k-points, bands at 45 k-points) to 67 s (405 k-points, bands at 228 k-points) on 16 vCPUs (AMD EPYC), summing to 4.5 min.", "PBEsol+U DFPT permittivity and Born charges with their ground state (14 atoms, 150 k-points, spin-polarised): 21 min on 32 vCPUs (Intel Xeon).", "PBEsol+U relaxation (14 atoms, 80 k-points, spin-polarised, 6 steps): 29 s on 16 vCPUs (AMD EPYC).", "Together these used 80 vCPU-hours."]}}